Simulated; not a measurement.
{"material": "amorphous Ba₀.₉Al₀.₁O₁.₀₅ on 4H-SiC", "family": "amorphous insulators on GaN and silicon carbide", "design": {"channel": "4H-SiC", "host": "Ba", "guest": "Al", "share": 0.1, "nitrogen": 0}, "what": "one periodic stack of amorphous Ba₀.₉Al₀.₁O₁.₀₅ and 4H-SiC(0001), with two interfaces", "formula": "Al4Ba37C120H24O55Si120", "method": "Quenched from the melt with the learned potential PET-MAD, and partly relaxed in r²SCAN with the channel's inner planes held. The barriers use this stack's line-up, HSE06 edges for the channel, and dielectric-dependent PBE0 edges for the vibrating glass. The channel is two mirrored halves, whose backs are capped with hydrogen and face each other across a gap.", "check_against_measurements": {"summary": "Barriers for holes were compared with 18 photoemission values from three groups, mostly of simple oxides on GaN. A change of insulator within one group's values was 0.63 eV off, against 1.03 eV for predicting no change, but among the metal oxides alone it was hardly better than predicting no change. Barriers for electrons failed the same check (1.6 eV off, no better than no change), and oxynitrides, the interface's own dipole and the other properties are unchecked.", "properties": {"barrier for holes": {"bar": "missed, with an error in a change of 0.63 eV, where 0.5 was allowed and predicting no change gives 1.03", "least_change_taken_as_resolved": "0.65 eV"}}, "failed": {"barrier for electrons": "an error in a change of 1.63 eV, against a bar of 0.50 and 1.60 for predicting no change"}}, "known_limit": "Against 12 measured cases on GaN and SiC, ten of this method's conduction edges were within about 0.8 eV, as often high as low. MgO's was about 3 eV too low, and that of an oxide of Al and Ti 1.5 eV too high. So a change in the barrier for electrons between insulators was no better than predicting none.", "caveats": ["By our own rule, a cell is partly crystallised if its cations' strongest Bragg peak is over half a perfect crystal's. Glassy ones have 0.15 to 0.4 of it, and some lie between.", "The hybrid's gaps of these glasses can miss those of real films by about 2 eV either way. Silica's is 9.9 eV against a measured 8.9 (Afanas'ev and Stesmans, 2000), and MgO's barriers on GaN are 2.3 eV for holes and 0.1 for electrons, against a measured 1.2 and 2.8 (Supardan and colleagues, 2019)."], "quench_ps": 13.8, "partly_crystallised": false, "strongest_bragg_peak_of_the_cations": 0.317, "barriers_ev": {"electrons": 1.485, "holes": -0.511}, "r2scan_gap_at_one_k_point_ev": 0.184, "largest_force_left_ev_angstrom": 0.301, "structure_from_learned_potential": {"lattice_angstrom": [[9.228, 5.328, 0.0], [-9.228, 5.328, 0.0], [0.0, 0.0, 53.611]], "sites_fractional": [["Si", 0.9984, 0.509, 0.5121], ["Si", 0.1668, 0.829, 0.5057], ["Si", 0.003, 0.9992, 0.5136], ["Si", 0.1653, 0.3373, 0.514], ["Si", 0.3318, 0.6743, 0.5129], ["Si", 0.3361, 0.1637, 0.5134], ["Si", 0.4942, 0.4964, 0.5139], ["Si", 0.6704, 0.8368, 0.5135], ["Si", 0.5026, 0.0001, 0.5044], ["Si", 0.6645, 0.3381, 0.5125], ["Si", 0.8314, 0.6652, 0.5027], ["Si", 0.836, 0.1704, 0.5136], ["C", 0.1665, 0.6656, 0.498], ["C", 0.3329, 0.9978, 0.4989], ["C", 0.1685, 0.1672, 0.5015], ["C", 0.3329, 0.5048, 0.5011], ["C", 0.5035, 0.8338, 0.4995], ["C", 0.4974, 0.3326, 0.5003], ["C", 0.6642, 0.6669, 0.5004], ["C", 0.8366, 0.0021, 0.5009], ["C", 0.6674, 0.1705, 0.5003], ["C", 0.83, 0.4981, 0.4982], ["C", 0.0015, 0.8337, 0.4989], ["C", 0.9989, 0.3383, 0.5008], ["Si", 0.1667, 0.6653, 0.4633], ["Si", 0.3331, 0.0001, 0.463], ["Si", 0.167, 0.168, 0.4655], ["Si", 0.3326, 0.5, 0.4654], ["Si", 0.501, 0.8327, 0.4638], ["Si", 0.4986, 0.3334, 0.465], ["Si", 0.6649, 0.6662, 0.464], ["Si", 0.8347, 0.0014, 0.4653], ["Si", 0.6676, 0.1679, 0.464], ["Si", 0.8324, 0.4983, 0.4632], ["Si", 0.0006, 0.8342, 0.4629], ["Si", 0.0004, 0.334, 0.4653], ["C", 0.1667, 0.5, 0.4526], ["C", 0.3333, 0.8333, 0.4526], ["C", 0.1667, 1.0, 0.4526], ["C", 0.3333, 0.3333, 0.4526], ["C", 0.5, 0.6667, 0.4526], ["C", 0.5, 0.1667, 0.4526], ["C", 0.6667, 0.5, 0.4526], ["C", 0.8333, 0.8333, 0.4526], ["C", 0.6667, 1.0, 0.4526], ["C", 0.8333, 0.3333, 0.4526], ["C", 0.0, 0.6667, 0.4526], ["C", 0.0, 0.1667, 0.4526], ["Si", 0.1667, 0.5, 0.4172], ["Si", 0.3333, 0.8333, 0.4172], ["Si", 0.1667, 1.0, 0.4172], ["Si", 0.3333, 0.3333, 0.4172], ["Si", 0.5, 0.6667, 0.4172], ["Si", 0.5, 0.1667, 0.4172], ["Si", 0.6667, 0.5, 0.4172], ["Si", 0.8333, 0.8333, 0.4172], ["Si", 0.6667, 1.0, 0.4172], ["Si", 0.8333, 0.3333, 0.4172], ["Si", 0.0, 0.6667, 0.4172], ["Si", 0.0, 0.1667, 0.4172], ["C", 0.1667, 0.6667, 0.4055], ["C", 0.3333, 0.0, 0.4055], ["C", 0.1667, 0.1667, 0.4055], ["C", 0.3333, 0.5, 0.4055], ["C", 0.5, 0.8333, 0.4055], ["C", 0.5, 0.3333, 0.4055], ["C", 0.6667, 0.6667, 0.4055], ["C", 0.8333, 0.0, 0.4055], ["C", 0.6667, 0.1667, 0.4055], ["C", 0.8333, 0.5, 0.4055], ["C", 0.0, 0.8333, 0.4055], ["C", 0.0, 0.3333, 0.4055], ["Si", 0.1667, 0.6667, 0.3703], ["Si", 0.3333, 0.0, 0.3703], ["Si", 0.1667, 0.1667, 0.3703], ["Si", 0.3333, 0.5, 0.3703], ["Si", 0.5, 0.8333, 0.3703], ["Si", 0.5, 0.3333, 0.3703], ["Si", 0.6667, 0.6667, 0.3703], ["Si", 0.8333, 0.0, 0.3703], ["Si", 0.6667, 0.1667, 0.3703], ["Si", 0.8333, 0.5, 0.3703], ["Si", 0.0, 0.8333, 0.3703], ["Si", 0.0, 0.3333, 0.3703], ["C", 1.0, 0.5, 0.3586], ["C", 0.1667, 0.8333, 0.3586], ["C", 0.0, 0.0, 0.3586], ["C", 0.1667, 0.3333, 0.3586], ["C", 0.3333, 0.6667, 0.3586], ["C", 0.3333, 0.1667, 0.3586], ["C", 0.5, 0.5, 0.3586], ["C", 0.6667, 0.8333, 0.3586], ["C", 0.5, 1.0, 0.3586], ["C", 0.6667, 0.3333, 0.3586], ["C", 0.8333, 0.6667, 0.3586], ["C", 0.8333, 0.1667, 0.3586], ["Si", 1.0, 0.5, 0.3233], ["Si", 0.1667, 0.8333, 0.3233], ["Si", 0.0, 0.0, 0.3233], ["Si", 0.1667, 0.3333, 0.3233], ["Si", 0.3333, 0.6667, 0.3233], ["Si", 0.3333, 0.1667, 0.3233], ["Si", 0.5, 0.5, 0.3233], ["Si", 0.6667, 0.8333, 0.3233], ["Si", 0.5, 1.0, 0.3233], ["Si", 0.6667, 0.3333, 0.3233], ["Si", 0.8333, 0.6667, 0.3233], ["Si", 0.8333, 0.1667, 0.3233], ["C", 0.1667, 0.6667, 0.3115], ["C", 0.3333, 0.0, 0.3115], ["C", 0.1667, 0.1667, 0.3115], ["C", 0.3333, 0.5, 0.3115], ["C", 0.5, 0.8333, 0.3115], ["C", 0.5, 0.3333, 0.3115], ["C", 0.6667, 0.6667, 0.3115], ["C", 0.8333, 0.0, 0.3115], ["C", 0.6667, 0.1667, 0.3115], ["C", 0.8333, 0.5, 0.3115], ["C", 0.0, 0.8333, 0.3115], ["C", 0.0, 0.3333, 0.3115], ["H", 0.1667, 0.6667, 0.2916], ["H", 0.3333, 0.0, 0.2916], ["H", 0.1667, 0.1667, 0.2916], ["H", 0.3333, 0.5, 0.2916], ["H", 0.5, 0.8333, 0.2916], ["H", 0.5, 0.3333, 0.2916], ["H", 0.6667, 0.6667, 0.2916], ["H", 0.8333, 0.0, 0.2916], ["H", 0.6667, 0.1667, 0.2916], ["H", 0.8333, 0.5, 0.2916], ["H", 0.0, 0.8333, 0.2916], ["H", 0.0, 0.3333, 0.2916], ["Si", 0.9997, 0.5069, 0.998], ["Si", 0.1704, 0.8356, 0.9975], ["Si", 0.9962, 0.9975, 0.9977], ["Si", 0.1664, 0.3392, 0.9982], ["Si", 0.3321, 0.6663, 0.997], ["Si", 0.3339, 0.1692, 0.0077], ["Si", 0.4949, 0.4963, 0.9987], ["Si", 0.6709, 0.8362, 0.9977], ["Si", 0.5044, 0.0008, 0.0066], ["Si", 0.6623, 0.3315, 0.9984], ["Si", 0.8299, 0.6645, 0.0083], ["Si", 0.8355, 0.1689, 0.9976], ["C", 0.1684, 0.6704, 0.0106], ["C", 0.3351, 0.0006, 0.0118], ["C", 0.164, 0.1656, 0.0107], ["C", 0.3331, 0.5017, 0.0112], ["C", 0.5015, 0.8323, 0.0109], ["C", 0.5008, 0.3349, 0.0125], ["C", 0.6625, 0.6661, 0.0115], ["C", 0.8344, 0.0016, 0.0108], ["C", 0.6691, 0.1693, 0.0116], ["C", 0.829, 0.4962, 0.0119], ["C", 0.0007, 0.8331, 0.011], ["C", 0.9989, 0.337, 0.0106], ["Si", 0.1669, 0.6665, 0.0459], ["Si", 0.3332, 0.999, 0.0481], ["Si", 0.1651, 0.1672, 0.0471], ["Si", 0.3323, 0.5004, 0.0462], ["Si", 0.5004, 0.8323, 0.047], ["Si", 0.5007, 0.3346, 0.0478], ["Si", 0.6651, 0.667, 0.0474], ["Si", 0.8337, 0.0007, 0.0461], ["Si", 0.6683, 0.1677, 0.0473], ["Si", 0.8331, 0.4984, 0.0474], ["Si", 0.0006, 0.8336, 0.0471], ["Si", 0.0005, 0.3346, 0.046], ["C", 0.1667, 0.5, 0.0586], ["C", 0.3333, 0.8333, 0.0586], ["C", 0.1667, 1.0, 0.0586], ["C", 0.3333, 0.3333, 0.0586], ["C", 0.5, 0.6667, 0.0586], ["C", 0.5, 0.1667, 0.0586], ["C", 0.6667, 0.5, 0.0586], ["C", 0.8333, 0.8333, 0.0586], ["C", 0.6667, 1.0, 0.0586], ["C", 0.8333, 0.3333, 0.0586], ["C", 0.0, 0.6667, 0.0586], ["C", 0.0, 0.1667, 0.0586], ["Si", 0.1667, 0.5, 0.0939], ["Si", 0.3333, 0.8333, 0.0939], ["Si", 0.1667, 1.0, 0.0939], ["Si", 0.3333, 0.3333, 0.0939], ["Si", 0.5, 0.6667, 0.0939], ["Si", 0.5, 0.1667, 0.0939], ["Si", 0.6667, 0.5, 0.0939], ["Si", 0.8333, 0.8333, 0.0939], ["Si", 0.6667, 1.0, 0.0939], ["Si", 0.8333, 0.3333, 0.0939], ["Si", 0.0, 0.6667, 0.0939], ["Si", 0.0, 0.1667, 0.0939], ["C", 0.1667, 0.6667, 0.1057], ["C", 0.3333, 0.0, 0.1057], ["C", 0.1667, 0.1667, 0.1057], ["C", 0.3333, 0.5, 0.1057], ["C", 0.5, 0.8333, 0.1057], ["C", 0.5, 0.3333, 0.1057], ["C", 0.6667, 0.6667, 0.1057], ["C", 0.8333, 0.0, 0.1057], ["C", 0.6667, 0.1667, 0.1057], ["C", 0.8333, 0.5, 0.1057], ["C", 0.0, 0.8333, 0.1057], ["C", 0.0, 0.3333, 0.1057], ["Si", 0.1667, 0.6667, 0.1409], ["Si", 0.3333, 0.0, 0.1409], ["Si", 0.1667, 0.1667, 0.1409], ["Si", 0.3333, 0.5, 0.1409], ["Si", 0.5, 0.8333, 0.1409], ["Si", 0.5, 0.3333, 0.1409], ["Si", 0.6667, 0.6667, 0.1409], ["Si", 0.8333, 0.0, 0.1409], ["Si", 0.6667, 0.1667, 0.1409], ["Si", 0.8333, 0.5, 0.1409], ["Si", 0.0, 0.8333, 0.1409], ["Si", 0.0, 0.3333, 0.1409], ["C", 1.0, 0.5, 0.1525], ["C", 0.1667, 0.8333, 0.1525], ["C", 0.0, 0.0, 0.1525], ["C", 0.1667, 0.3333, 0.1525], ["C", 0.3333, 0.6667, 0.1525], ["C", 0.3333, 0.1667, 0.1525], ["C", 0.5, 0.5, 0.1525], ["C", 0.6667, 0.8333, 0.1525], ["C", 0.5, 1.0, 0.1525], ["C", 0.6667, 0.3333, 0.1525], ["C", 0.8333, 0.6667, 0.1525], ["C", 0.8333, 0.1667, 0.1525], ["Si", 1.0, 0.5, 0.1879], ["Si", 0.1667, 0.8333, 0.1879], ["Si", 0.0, 0.0, 0.1879], ["Si", 0.1667, 0.3333, 0.1879], ["Si", 0.3333, 0.6667, 0.1879], ["Si", 0.3333, 0.1667, 0.1879], ["Si", 0.5, 0.5, 0.1879], ["Si", 0.6667, 0.8333, 0.1879], ["Si", 0.5, 1.0, 0.1879], ["Si", 0.6667, 0.3333, 0.1879], ["Si", 0.8333, 0.6667, 0.1879], ["Si", 0.8333, 0.1667, 0.1879], ["C", 0.1667, 0.6667, 0.1996], ["C", 0.3333, 0.0, 0.1996], ["C", 0.1667, 0.1667, 0.1996], ["C", 0.3333, 0.5, 0.1996], ["C", 0.5, 0.8333, 0.1996], ["C", 0.5, 0.3333, 0.1996], ["C", 0.6667, 0.6667, 0.1996], ["C", 0.8333, 0.0, 0.1996], ["C", 0.6667, 0.1667, 0.1996], ["C", 0.8333, 0.5, 0.1996], ["C", 0.0, 0.8333, 0.1996], ["C", 0.0, 0.3333, 0.1996], ["H", 0.1667, 0.6667, 0.2196], ["H", 0.3333, 0.0, 0.2196], ["H", 0.1667, 0.1667, 0.2196], ["H", 0.3333, 0.5, 0.2196], ["H", 0.5, 0.8333, 0.2196], ["H", 0.5, 0.3333, 0.2196], ["H", 0.6667, 0.6667, 0.2196], ["H", 0.8333, 0.0, 0.2196], ["H", 0.6667, 0.1667, 0.2196], ["H", 0.8333, 0.5, 0.2196], ["H", 0.0, 0.8333, 0.2196], ["H", 0.0, 0.3333, 0.2196], ["Ba", 0.5972, 0.1552, 0.5725], ["O", 0.4578, 0.1873, 0.6066], ["O", 0.0674, 0.922, 0.8634], ["O", 0.5206, 0.8747, 0.7088], ["O", 0.3259, 0.7127, 0.5415], ["Ba", 0.6117, 0.3084, 0.8734], ["Ba", 0.5692, 0.6976, 0.6802], ["O", 0.3347, 0.3206, 0.6639], ["O", 0.9758, 0.6382, 0.5947], ["O", 0.6024, 0.5217, 0.856], ["Ba", 0.5731, 0.1315, 0.9366], ["Ba", 0.0016, 0.3261, 0.7641], ["O", 0.1652, 0.3328, 0.9687], ["O", 0.5004, 0.0976, 0.6771], ["O", 0.1008, 0.8251, 0.7882], ["O", 0.6792, 0.3557, 0.542], ["O", 0.3684, 0.5742, 0.7434], ["Ba", 0.9778, 0.5833, 0.6422], ["O", 0.0054, 0.9661, 0.5428], ["O", 0.2519, 0.4404, 0.6041], ["O", 0.4745, 0.1552, 0.8368], ["O", 0.592, 0.1591, 0.7265], ["Ba", 0.924, 0.7241, 0.9484], ["Ba", 0.2714, 0.2456, 0.5775], ["Ba", 0.8466, 0.0151, 0.9301], ["O", 0.4995, 0.4978, 0.5437], ["Ba", 0.8047, 0.7631, 0.8706], ["O", 0.4187, 0.8068, 0.8239], ["O", 0.2858, 0.9306, 0.7166], ["Ba", 0.8486, 0.005, 0.576], ["Ba", 0.0134, 0.3731, 0.9351], ["O", 0.7621, 0.9334, 0.6627], ["Ba", 0.7725, 0.6084, 0.5638], ["O", 0.7318, 0.0628, 0.7635], ["Al", 0.371, 0.4759, 0.7697], ["O", 0.6731, 0.8256, 0.9681], ["O", 0.0756, 0.8369, 0.6539], ["O", 0.7698, 0.7525, 0.9162], ["Ba", 0.6133, 0.0457, 0.8141], ["Ba", 0.5042, 0.6362, 0.9367], ["Ba", 0.6716, 0.395, 0.695], ["O", 0.8096, 0.1928, 0.6009], ["O", 0.7751, 0.2124, 0.9109], ["Ba", 0.2375, 0.669, 0.7148], ["O", 0.8234, 0.1665, 0.9679], ["Al", 0.6325, 0.1531, 0.7581], ["O", 0.3411, 0.3038, 0.7612], ["Ba", 0.9841, 0.8175, 0.6976], ["O", 0.1823, 0.8685, 0.9684], ["O", 0.9951, 0.5544, 0.5403], ["O", 0.9452, 0.5517, 0.701], ["O", 0.6636, 0.6787, 0.5981], ["Ba", 0.4275, 0.5798, 0.8277], ["Ba", 0.6326, 0.7835, 0.7491], ["Ba", 0.222, 0.0302, 0.7545], ["O", 0.3438, 0.6735, 0.9675], ["Ba", 0.8187, 0.074, 0.707], ["O", 0.7297, 0.5671, 0.6557], ["O", 0.4959, 0.4792, 0.9693], ["Ba", 0.1463, 0.8717, 0.5756], ["Al", 0.4697, 0.0129, 0.7067], ["O", 0.3499, 0.1327, 0.5423], ["Ba", 0.8665, 0.8334, 0.6305], ["O", 0.4187, 0.2026, 0.9076], ["O", 0.6475, 0.3224, 0.9691], ["Ba", 0.4398, 0.6437, 0.5761], ["O", 0.0431, 0.0552, 0.7217], ["Al", 0.991, 0.4217, 0.691], ["Ba", 0.2629, 0.1847, 0.9466], ["O", 0.1615, 0.341, 0.5438], ["Ba", 0.2255, 0.9065, 0.8301], ["O", 0.8529, 0.2976, 0.6714], ["Ba", 0.6817, 0.1049, 0.644], ["O", 0.0698, 0.0212, 0.5996], ["O", 0.1526, 0.5119, 0.673], ["Ba", 0.0154, 0.417, 0.577], ["Ba", 0.8841, 0.617, 0.7625], ["O", 0.473, 0.0649, 0.7775], ["O", 0.9981, 0.9882, 0.9679], ["Ba", 0.246, 0.3046, 0.7119], ["Ba", 0.3018, 0.0715, 0.6485], ["O", 0.0753, 0.5801, 0.7558], ["O", 0.2465, 0.466, 0.7929], ["Ba", 0.5285, 0.3241, 0.7963], ["O", 0.8258, 0.1718, 0.5433], ["O", 0.9855, 0.5273, 0.9688], ["O", 0.6633, 0.8266, 0.5432], ["Ba", 0.5289, 0.4398, 0.6269], ["Ba", 0.2224, 0.1718, 0.8772], ["O", 0.7376, 0.3318, 0.7718], ["O", 0.7153, 0.6868, 0.7148], ["O", 0.545, 0.5797, 0.785], ["O", 0.1033, 0.1947, 0.9153], ["Ba", 0.292, 0.7442, 0.7783], ["Ba", 0.1243, 0.3177, 0.6427], ["O", 0.0251, 0.3353, 0.7157]]}, "structure_after_r2scan": {"lattice_angstrom": [[9.228, 5.328, 0.0], [-9.228, 5.328, 0.0], [0.0, 0.0, 53.611]], "sites_fractional": [["Si", 0.999, 0.5063, 0.5128], ["Si", 0.1667, 0.8285, 0.505], ["Si", 0.0022, 0.0023, 0.5136], ["Si", 0.1671, 0.338, 0.5142], ["Si", 0.3337, 0.6751, 0.5132], ["Si", 0.336, 0.1649, 0.513], ["Si", 0.4964, 0.495, 0.5132], ["Si", 0.6687, 0.8332, 0.513], ["Si", 0.5018, 0.9985, 0.5045], ["Si", 0.6638, 0.3346, 0.5131], ["Si", 0.8313, 0.664, 0.5038], ["Si", 0.8343, 0.1661, 0.5137], ["C", 0.1664, 0.6644, 0.4984], ["C", 0.3324, 0.9974, 0.4986], ["C", 0.1688, 0.1681, 0.5012], ["C", 0.3342, 0.5051, 0.5011], ["C", 0.5031, 0.8333, 0.4991], ["C", 0.4985, 0.3312, 0.4999], ["C", 0.6648, 0.6654, 0.4996], ["C", 0.835, 0.9999, 0.5005], ["C", 0.667, 0.1684, 0.5002], ["C", 0.8306, 0.4974, 0.4988], ["C", 0.0011, 0.834, 0.4995], ["C", 0.9986, 0.336, 0.5011], ["Si", 0.1667, 0.6649, 0.4636], ["Si", 0.3331, 0.9999, 0.463], ["Si", 0.1671, 0.1686, 0.4657], ["Si", 0.3329, 0.5003, 0.4657], ["Si", 0.5011, 0.8328, 0.4639], ["Si", 0.4988, 0.3331, 0.4651], ["Si", 0.6654, 0.6659, 0.4641], ["Si", 0.8345, 0.0011, 0.4654], ["Si", 0.6673, 0.1673, 0.4643], ["Si", 0.8319, 0.4982, 0.4638], ["Si", 0.0002, 0.8341, 0.4632], ["Si", 0.0002, 0.3336, 0.4657], ["C", 0.1667, 0.5, 0.4526], ["C", 0.3333, 0.8333, 0.4526], ["C", 0.1667, 1.0, 0.4526], ["C", 0.3333, 0.3333, 0.4526], ["C", 0.5, 0.6667, 0.4526], ["C", 0.5, 0.1667, 0.4526], ["C", 0.6667, 0.5, 0.4526], ["C", 0.8333, 0.8333, 0.4526], ["C", 0.6667, 1.0, 0.4526], ["C", 0.8333, 0.3333, 0.4526], ["C", 0.0, 0.6667, 0.4526], ["C", 0.0, 0.1667, 0.4526], ["Si", 0.1667, 0.5, 0.4172], ["Si", 0.3333, 0.8333, 0.4172], ["Si", 0.1667, 1.0, 0.4172], ["Si", 0.3333, 0.3333, 0.4172], ["Si", 0.5, 0.6667, 0.4172], ["Si", 0.5, 0.1667, 0.4172], ["Si", 0.6667, 0.5, 0.4172], ["Si", 0.8333, 0.8333, 0.4172], ["Si", 0.6667, 1.0, 0.4172], ["Si", 0.8333, 0.3333, 0.4172], ["Si", 0.0, 0.6667, 0.4172], ["Si", 0.0, 0.1667, 0.4172], ["C", 0.1667, 0.6667, 0.4055], ["C", 0.3333, 0.0, 0.4055], ["C", 0.1667, 0.1667, 0.4055], ["C", 0.3333, 0.5, 0.4055], ["C", 0.5, 0.8333, 0.4055], ["C", 0.5, 0.3333, 0.4055], ["C", 0.6667, 0.6667, 0.4055], ["C", 0.8333, 0.0, 0.4055], ["C", 0.6667, 0.1667, 0.4055], ["C", 0.8333, 0.5, 0.4055], ["C", 0.0, 0.8333, 0.4055], ["C", 0.0, 0.3333, 0.4055], ["Si", 0.1667, 0.6667, 0.3703], ["Si", 0.3333, 0.0, 0.3703], ["Si", 0.1667, 0.1667, 0.3703], ["Si", 0.3333, 0.5, 0.3703], ["Si", 0.5, 0.8333, 0.3703], ["Si", 0.5, 0.3333, 0.3703], ["Si", 0.6667, 0.6667, 0.3703], ["Si", 0.8333, 0.0, 0.3703], ["Si", 0.6667, 0.1667, 0.3703], ["Si", 0.8333, 0.5, 0.3703], ["Si", 0.0, 0.8333, 0.3703], ["Si", 0.0, 0.3333, 0.3703], ["C", 1.0, 0.5, 0.3586], ["C", 0.1667, 0.8333, 0.3586], ["C", 0.0, 0.0, 0.3586], ["C", 0.1667, 0.3333, 0.3586], ["C", 0.3333, 0.6667, 0.3586], ["C", 0.3333, 0.1667, 0.3586], ["C", 0.5, 0.5, 0.3586], ["C", 0.6667, 0.8333, 0.3586], ["C", 0.5, 1.0, 0.3586], ["C", 0.6667, 0.3333, 0.3586], ["C", 0.8333, 0.6667, 0.3586], ["C", 0.8333, 0.1667, 0.3586], ["Si", 1.0, 0.5, 0.3233], ["Si", 0.1667, 0.8333, 0.3233], ["Si", 0.0, 0.0, 0.3233], ["Si", 0.1667, 0.3333, 0.3233], ["Si", 0.3333, 0.6667, 0.3233], ["Si", 0.3333, 0.1667, 0.3233], ["Si", 0.5, 0.5, 0.3233], ["Si", 0.6667, 0.8333, 0.3233], ["Si", 0.5, 1.0, 0.3233], ["Si", 0.6667, 0.3333, 0.3233], ["Si", 0.8333, 0.6667, 0.3233], ["Si", 0.8333, 0.1667, 0.3233], ["C", 0.1667, 0.6667, 0.3115], ["C", 0.3333, 0.0, 0.3115], ["C", 0.1667, 0.1667, 0.3115], ["C", 0.3333, 0.5, 0.3115], ["C", 0.5, 0.8333, 0.3115], ["C", 0.5, 0.3333, 0.3115], ["C", 0.6667, 0.6667, 0.3115], ["C", 0.8333, 0.0, 0.3115], ["C", 0.6667, 0.1667, 0.3115], ["C", 0.8333, 0.5, 0.3115], ["C", 0.0, 0.8333, 0.3115], ["C", 0.0, 0.3333, 0.3115], ["H", 0.1667, 0.6667, 0.2916], ["H", 0.3333, 0.0, 0.2916], ["H", 0.1667, 0.1667, 0.2916], ["H", 0.3333, 0.5, 0.2916], ["H", 0.5, 0.8333, 0.2916], ["H", 0.5, 0.3333, 0.2916], ["H", 0.6667, 0.6667, 0.2916], ["H", 0.8333, 0.0, 0.2916], ["H", 0.6667, 0.1667, 0.2916], ["H", 0.8333, 0.5, 0.2916], ["H", 0.0, 0.8333, 0.2916], ["H", 0.0, 0.3333, 0.2916], ["Si", 0.9994, 0.5085, 0.9973], ["Si", 0.1723, 0.8365, 0.9978], ["Si", 0.9972, 0.9963, 0.9976], ["Si", 0.1661, 0.3391, 0.9983], ["Si", 0.3315, 0.6659, 0.9969], ["Si", 0.3339, 0.1697, 0.0075], ["Si", 0.4947, 0.4964, 0.9989], ["Si", 0.6693, 0.8387, 0.9977], ["Si", 0.5031, 0.0006, 0.0067], ["Si", 0.6579, 0.3272, 0.9983], ["Si", 0.8307, 0.6651, 0.0062], ["Si", 0.8365, 0.1692, 0.9978], ["C", 0.168, 0.67, 0.0106], ["C", 0.3349, 0.0015, 0.0125], ["C", 0.1636, 0.1656, 0.011], ["C", 0.3329, 0.5019, 0.0113], ["C", 0.4999, 0.8321, 0.0112], ["C", 0.5003, 0.3353, 0.0129], ["C", 0.6639, 0.6677, 0.0109], ["C", 0.8354, 0.0019, 0.0107], ["C", 0.6693, 0.1682, 0.0118], ["C", 0.8274, 0.4959, 0.0111], ["C", 0.0014, 0.8325, 0.011], ["C", 0.9991, 0.3386, 0.0104], ["Si", 0.1666, 0.6661, 0.0458], ["Si", 0.3333, 0.9992, 0.0483], ["Si", 0.1651, 0.1672, 0.047], ["Si", 0.3322, 0.5003, 0.0461], ["Si", 0.5002, 0.8326, 0.0469], ["Si", 0.5004, 0.3345, 0.0477], ["Si", 0.6656, 0.6673, 0.0469], ["Si", 0.834, 0.0005, 0.0459], ["Si", 0.6681, 0.1672, 0.0472], ["Si", 0.8324, 0.4984, 0.0469], ["Si", 0.0001, 0.8328, 0.0469], ["Si", 0.0006, 0.3351, 0.0457], ["C", 0.1667, 0.5, 0.0586], ["C", 0.3333, 0.8333, 0.0586], ["C", 0.1667, 1.0, 0.0586], ["C", 0.3333, 0.3333, 0.0586], ["C", 0.5, 0.6667, 0.0586], ["C", 0.5, 0.1667, 0.0586], ["C", 0.6667, 0.5, 0.0586], ["C", 0.8333, 0.8333, 0.0586], ["C", 0.6667, 1.0, 0.0586], ["C", 0.8333, 0.3333, 0.0586], ["C", 0.0, 0.6667, 0.0586], ["C", 0.0, 0.1667, 0.0586], ["Si", 0.1667, 0.5, 0.0939], ["Si", 0.3333, 0.8333, 0.0939], ["Si", 0.1667, 1.0, 0.0939], ["Si", 0.3333, 0.3333, 0.0939], ["Si", 0.5, 0.6667, 0.0939], ["Si", 0.5, 0.1667, 0.0939], ["Si", 0.6667, 0.5, 0.0939], ["Si", 0.8333, 0.8333, 0.0939], ["Si", 0.6667, 1.0, 0.0939], ["Si", 0.8333, 0.3333, 0.0939], ["Si", 0.0, 0.6667, 0.0939], ["Si", 0.0, 0.1667, 0.0939], ["C", 0.1667, 0.6667, 0.1057], ["C", 0.3333, 0.0, 0.1057], ["C", 0.1667, 0.1667, 0.1057], ["C", 0.3333, 0.5, 0.1057], ["C", 0.5, 0.8333, 0.1057], ["C", 0.5, 0.3333, 0.1057], ["C", 0.6667, 0.6667, 0.1057], ["C", 0.8333, 0.0, 0.1057], ["C", 0.6667, 0.1667, 0.1057], ["C", 0.8333, 0.5, 0.1057], ["C", 0.0, 0.8333, 0.1057], ["C", 0.0, 0.3333, 0.1057], ["Si", 0.1667, 0.6667, 0.1409], ["Si", 0.3333, 0.0, 0.1409], ["Si", 0.1667, 0.1667, 0.1409], ["Si", 0.3333, 0.5, 0.1409], ["Si", 0.5, 0.8333, 0.1409], ["Si", 0.5, 0.3333, 0.1409], ["Si", 0.6667, 0.6667, 0.1409], ["Si", 0.8333, 0.0, 0.1409], ["Si", 0.6667, 0.1667, 0.1409], ["Si", 0.8333, 0.5, 0.1409], ["Si", 0.0, 0.8333, 0.1409], ["Si", 0.0, 0.3333, 0.1409], ["C", 1.0, 0.5, 0.1525], ["C", 0.1667, 0.8333, 0.1525], ["C", 0.0, 0.0, 0.1525], ["C", 0.1667, 0.3333, 0.1525], ["C", 0.3333, 0.6667, 0.1525], ["C", 0.3333, 0.1667, 0.1525], ["C", 0.5, 0.5, 0.1525], ["C", 0.6667, 0.8333, 0.1525], ["C", 0.5, 1.0, 0.1525], ["C", 0.6667, 0.3333, 0.1525], ["C", 0.8333, 0.6667, 0.1525], ["C", 0.8333, 0.1667, 0.1525], ["Si", 1.0, 0.5, 0.1879], ["Si", 0.1667, 0.8333, 0.1879], ["Si", 0.0, 0.0, 0.1879], ["Si", 0.1667, 0.3333, 0.1879], ["Si", 0.3333, 0.6667, 0.1879], ["Si", 0.3333, 0.1667, 0.1879], ["Si", 0.5, 0.5, 0.1879], ["Si", 0.6667, 0.8333, 0.1879], ["Si", 0.5, 1.0, 0.1879], ["Si", 0.6667, 0.3333, 0.1879], ["Si", 0.8333, 0.6667, 0.1879], ["Si", 0.8333, 0.1667, 0.1879], ["C", 0.1667, 0.6667, 0.1996], ["C", 0.3333, 0.0, 0.1996], ["C", 0.1667, 0.1667, 0.1996], ["C", 0.3333, 0.5, 0.1996], ["C", 0.5, 0.8333, 0.1996], ["C", 0.5, 0.3333, 0.1996], ["C", 0.6667, 0.6667, 0.1996], ["C", 0.8333, 0.0, 0.1996], ["C", 0.6667, 0.1667, 0.1996], ["C", 0.8333, 0.5, 0.1996], ["C", 0.0, 0.8333, 0.1996], ["C", 0.0, 0.3333, 0.1996], ["H", 0.1667, 0.6667, 0.2196], ["H", 0.3333, 0.0, 0.2196], ["H", 0.1667, 0.1667, 0.2196], ["H", 0.3333, 0.5, 0.2196], ["H", 0.5, 0.8333, 0.2196], ["H", 0.5, 0.3333, 0.2196], ["H", 0.6667, 0.6667, 0.2196], ["H", 0.8333, 0.0, 0.2196], ["H", 0.6667, 0.1667, 0.2196], ["H", 0.8333, 0.5, 0.2196], ["H", 0.0, 0.8333, 0.2196], ["H", 0.0, 0.3333, 0.2196], ["Ba", 0.5629, 0.1189, 0.5717], ["O", 0.3952, 0.1039, 0.6066], ["O", 0.0611, 0.8563, 0.8762], ["O", 0.5228, 0.8248, 0.7137], ["O", 0.332, 0.7175, 0.5417], ["Ba", 0.6132, 0.2701, 0.877], ["Ba", 0.5563, 0.6341, 0.6837], ["O", 0.3541, 0.2779, 0.6655], ["O", 0.9461, 0.5924, 0.598], ["O", 0.603, 0.4886, 0.8614], ["Ba", 0.5727, 0.0956, 0.9404], ["Ba", 0.9896, 0.2876, 0.7662], ["O", 0.1644, 0.3314, 0.9688], ["O", 0.5344, 0.0579, 0.6807], ["O", 0.0931, 0.7746, 0.7972], ["O", 0.6782, 0.3434, 0.5427], ["O", 0.354, 0.5211, 0.747], ["Ba", 0.9717, 0.5257, 0.6443], ["O", 0.0041, 0.9777, 0.5429], ["O", 0.2092, 0.3909, 0.6026], ["O", 0.4608, 0.1048, 0.8418], ["O", 0.6002, 0.1131, 0.7308], ["Ba", 0.9933, 0.7509, 0.9374], ["Ba", 0.2198, 0.1887, 0.5766], ["Ba", 0.8579, 0.0079, 0.9312], ["O", 0.5061, 0.4917, 0.5427], ["Ba", 0.7925, 0.733, 0.8721], ["O", 0.4136, 0.7587, 0.8287], ["O", 0.2947, 0.8984, 0.7159], ["Ba", 0.8188, 0.9722, 0.5765], ["Ba", 0.0107, 0.3642, 0.9357], ["O", 0.7552, 0.8671, 0.6667], ["Ba", 0.7732, 0.5992, 0.5647], ["O", 0.726, 0.011, 0.7698], ["Al", 0.3527, 0.4213, 0.7733], ["O", 0.6653, 0.8372, 0.968], ["O", 0.0788, 0.7905, 0.6514], ["O", 0.7732, 0.7464, 0.9185], ["Ba", 0.6106, 0.9979, 0.817], ["Ba", 0.5129, 0.6385, 0.9373], ["Ba", 0.681, 0.3532, 0.6987], ["O", 0.7637, 0.1486, 0.6005], ["O", 0.7706, 0.1932, 0.9119], ["Ba", 0.23, 0.6277, 0.7182], ["O", 0.8268, 0.1685, 0.9681], ["Al", 0.6278, 0.1007, 0.7627], ["O", 0.3126, 0.2444, 0.7652], ["Ba", 0.973, 0.7627, 0.6975], ["O", 0.1997, 0.877, 0.969], ["O", 0.9985, 0.5482, 0.5412], ["O", 0.9555, 0.4995, 0.6957], ["O", 0.6318, 0.6225, 0.599], ["Ba", 0.4212, 0.5308, 0.8309], ["Ba", 0.6203, 0.7292, 0.7516], ["Ba", 0.2075, 0.9738, 0.7557], ["O", 0.3422, 0.6727, 0.9675], ["Ba", 0.8219, 0.0224, 0.7085], ["O", 0.7269, 0.5105, 0.6574], ["O", 0.4936, 0.4759, 0.9696], ["Ba", 0.1525, 0.8385, 0.5901], ["Al", 0.4825, 0.9694, 0.7102], ["O", 0.3493, 0.1314, 0.5416], ["Ba", 0.8469, 0.7706, 0.6319], ["O", 0.4141, 0.1543, 0.9115], ["O", 0.6266, 0.2997, 0.9694], ["Ba", 0.4075, 0.592, 0.575], ["O", 0.0487, 0.0038, 0.7212], ["Al", 0.0091, 0.3693, 0.6913], ["Ba", 0.2821, 0.1927, 0.9486], ["O", 0.1676, 0.3447, 0.5439], ["Ba", 0.2241, 0.8493, 0.838], ["O", 0.8951, 0.2405, 0.6693], ["Ba", 0.691, 0.0472, 0.646], ["O", 0.0213, 0.9633, 0.5995], ["O", 0.1869, 0.4606, 0.6783], ["Ba", 0.9816, 0.3792, 0.5773], ["Ba", 0.8667, 0.5721, 0.7733], ["O", 0.4619, 0.0087, 0.7805], ["O", 0.0046, 0.9843, 0.9679], ["Ba", 0.2474, 0.2664, 0.7141], ["Ba", 0.3126, 0.0215, 0.6571], ["O", 0.0569, 0.5502, 0.7576], ["O", 0.2316, 0.4241, 0.796], ["Ba", 0.5002, 0.2563, 0.7994], ["O", 0.8199, 0.1583, 0.5433], ["O", 0.9869, 0.5327, 0.968], ["O", 0.6538, 0.8121, 0.5423], ["Ba", 0.5313, 0.3812, 0.6274], ["Ba", 0.2248, 0.1188, 0.8808], ["O", 0.7258, 0.2769, 0.778], ["O", 0.7131, 0.6257, 0.7187], ["O", 0.5273, 0.5171, 0.7886], ["O", 0.1186, 0.1886, 0.9165], ["Ba", 0.2767, 0.6935, 0.7828], ["Ba", 0.1377, 0.2723, 0.6445], ["O", 0.0191, 0.2871, 0.7189]]}, "definitions": "The barrier for holes is the channel's valence edge less the insulator's, and that for electrons is the insulator's conduction edge less the channel's. By our own rule, the glass's valence edge passes over one filled level for every 20 anions, which in oxides usually puts it 0.2 to 0.7 eV under the highest, and with nitrogen can put it further. Its conduction edge passes over up to as many empty levels that are spread over fewer than ten atoms.", "run_times": ["r²SCAN and HSE06 on the channel's crystal (8 atoms): 8 s on 16 vCPUs (Intel Xeon).", "melt, quench and vibrations of the glass with PET-MAD, 6 runs (90 atoms): 2,175 to 2,946 s each on 4 vCPUs (AMD EPYC).", "r²SCAN relaxation of the glass in the DFT code, 6 runs (90 atoms): 245 to 1,020 s each on 16 vCPUs (AMD EPYC, Intel Xeon).", "levels of the glass in the DFT code, once with HSE06 and twice with dielectric-dependent PBE0, 6 runs (90 atoms): 290 to 783 s each on 16 vCPUs (AMD EPYC, Intel Xeon).", "melt and quench of the insulator on the channel with PET-MAD, 10 runs (264 atoms): 1,151 to 4,107 s each on 16 vCPUs (AMD EPYC).", "r²SCAN relaxation of the stack in the DFT code, 10 runs (360 atoms): 385 to 1,014 s each on 16 vCPUs (AMD EPYC, Intel Xeon)."]}